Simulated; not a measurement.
{"formula": "Ra2HfS4", "space_group": "I4/mmm", "property": "electric field gradients and quadrupole couplings", "method": {"name": "r²SCAN+rVV10", "program": "dft", "known_error": "In our tests on 74 crystals, 83 quadrupole couplings of various elements lay typically 10% from the measured ones, and within 25% four times in five, though small ones can be far off."}, "notes": ["The gradients are for atoms at rest. Vzz is the tensor's principal value of largest size. A coupling is the size of eQVzz/h, for the isotope's tabulated quadrupole moment Q (Stone, IAEA, INDC(NDS)-0833, 2021). A site's number counts its element's sites in the structure's order.", "Spin–orbit coupling is left out, which can move the gradients at and beside Hf. In our tests it moved some heavy elements' by next to nothing, and Bi's in Bi₂Se₃ by over half.", "We haven't compared a gradient at Ra with measurement, so the known error doesn't cover it.", "The remaining notes are on the crystal's structure and ground state.", "Rough estimates, from structures that learned potentials relaxed, put some other structures of this formula higher, and DFT didn't calculate them.", "Nearly all the compounds of Ra from which the hull is built are copies of like elements' compounds, so a missing competing phase is likelier than usual.", "The gap in r²SCAN+rVV10 is typically 20 to 30% too narrow, by our tests."], "caution": "Some of these results are doubtful; see the notes after them.", "values": {"sites": {"Ra": {"Vzz_1e21_V_per_m2": -6.51, "asymmetry": 0.0}, "Hf": {"Vzz_1e21_V_per_m2": -3.78, "asymmetry": 0.0, "isotope": "177Hf", "quadrupole_coupling_size_MHz": 308, "highest_NQR_line_MHz": 66.0}, "S1": {"Vzz_1e21_V_per_m2": 1.51, "asymmetry": 0.99, "isotope": "33S", "quadrupole_coupling_size_MHz": 2.53, "highest_NQR_line_MHz": 1.46}, "S2": {"Vzz_1e21_V_per_m2": 0.24, "asymmetry": 0.0, "Vzz_axis": "along c (towards a neighbouring Hf)", "isotope": "33S", "quadrupole_coupling_size_MHz": 0.41, "highest_NQR_line_MHz": 0.205}}}, "structure": {"cell": {"a": 4.964, "c": 16.128}, "sites": [["Ra", "4e", 0, 0, 0.3573], ["Hf", "2a", 0, 0, 0], ["S", "4c", 0, 0.5, 0], ["S", "4e", 0, 0, 0.1592]], "relaxed_in": "r²SCAN+rVV10", "starting_structure": "a guess, made by putting other elements into another crystal's structure, with its cell estimated from like compounds, by learned potentials and a fit to DFT's volumes"}, "ground_state": {"method": "r²SCAN+rVV10", "program": "dft", "energy_above_hull_meV_per_atom": 0, "magnetic_order": "none"}, "notes_on_the_results": {"notes": ["By Löwdin's projections, S1's p orbital along the axis of Vzz holds 1.54 electrons, and the two across it 1.60 each on average; S2's p orbital along the axis of Vzz holds 1.58 electrons, and the two across it 1.61 each on average. These counts move charge from anions to cations, so they compare only between sites with like neighbours, and to about 0.03 electron. In our tests an imbalance of under 0.2 electron followed the gradient poorly.", "Where the asymmetry is near 1, Vzz's sign and axis say little."]}, "run_times": {"this_property": ["r²SCAN+rVV10 single point with electric field gradients (7 atoms, 243 k-points): 28 s on 4 vCPUs (Intel Xeon).", "r²SCAN+rVV10 single point (7 atoms, 243 k-points): 30 s on 4 vCPUs (Intel Xeon).", "Together these used 3.9 vCPU-minutes."]}}